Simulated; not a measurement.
{"formula": "Li2CuNpS4", "space_group": "P2/m", "property": "band gap", "method": {"name": "HSE06, without phonons or spin–orbit coupling", "program": "dft", "known_error": "We have no test on such magnets, and in our tests on four magnetic dioxides of actinides HSE06 missed the measured gap by 0.3 eV on average."}, "notes": ["Whether the gap is direct is judged in the zone of the magnetic cell, which is twice as large as the crystal's primitive cell and folds its bands.", "HSE06 with spin–orbit coupling isn't set up here for magnets.", "Spin–orbit coupling, which is left out, splits a partly filled f shell, and may change this gap markedly.", "The remaining notes are on the crystal's structure and ground state.", "A partly filled 5f shell has several states in r²SCAN, and a calculation can end in one that is up to 0.1 eV per atom above the lowest, with another gap and another ranking of the magnetic orders.", "The ground state's moments on neptunium are the spins alone, without the orbital moments that spin–orbit coupling brings. The real moments on neptunium, and their order, may be quite different, or they may vanish.", "r²SCAN puts the filled 5f levels of neptunium too high and the empty ones too low, which can close a gap.", "r²SCAN can give a metal moments that are too large, or that the real one lacks, and can choose the wrong order."], "caution": "The crystal's structure or ground state is in some doubt; see the notes after the results.", "values": {"band_gap_eV": 0.34, "gap_type": "direct", "least_direct_gap_eV": 0.34, "band_gap_with_spin_orbit_eV": null}, "structure": {"cell": {"a": 6.156, "b": 3.871, "c": 6.463, "beta": 107.12}, "sites": [["Li", "1a", 0, 0, 0], ["Li", "1e", 0.5, 0.5, 0], ["Cu", "1f", 0, 0.5, 0.5], ["Np", "1g", 0.5, 0, 0.5], ["S", "2m", 0.2446, 0, 0.7517], ["S", "2n", 0.2292, 0.5, 0.2639]], "relaxed_in": "r²SCAN", "starting_structure": "a calculated one from the Alexandria database"}, "ground_state": {"method": "r²SCAN", "program": "dft", "energy_above_hull_meV_per_atom": 90, "band_gap_eV": 0.0, "band_gap_with_spin_orbit_eV": 0.0, "magnetic_order": "antiferromagnetic"}, "notes_on_the_results": {"notes": ["The remaining notes are on the crystal's structure and ground state.", "The ground state's bands, in r²SCAN, touch or overlap only slightly, and that functional can close a real gap."]}, "run_times": {"this_property": ["HSE06 single point with band energies, with its SCF unconverged, 2 runs (16 atoms, 70 k-points, bands at 13 k-points, spin-polarised): 4.0 to 5.6 min each on 16 vCPUs (Intel Xeon).", "PBEsol+U single point, 3 runs (16 atoms, 8 k-points, spin-polarised): 26 to 72 s each on 4 vCPUs (Intel Xeon), summing to 2.2 min.", "PBEsol+U search for the lowest filling of the orbitals (16 atoms, 8 k-points, spin-polarised, light settings): 97 s on 4 vCPUs (Intel Xeon).", "HSE06 single point with band energies, 2 runs (16 atoms, 70 k-points, spin-polarised): 13 min (bands at 10 k-points) and 15 min (bands at 13 k-points) on 32 vCPUs (Intel Xeon).", "Together these used 18 vCPU-hours."]}}